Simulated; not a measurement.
{"formula": "HfZr2Rh2PdAl3", "space_group": "Amm2", "property": "optical response and colour of a metal", "method": {"name": "r²SCAN", "program": "dft", "known_error": "In our tests on 21 metals, its reflectance near 633 nm missed the measured one by 4 percentage points in the median, but by 19 to 28 in copper, TiN and AuAl₂, and in an earlier test by 38 in VN."}, "notes": ["The spectrum is that of independent particles, without local fields or spin–orbit coupling. The free electrons' damping isn't calculated, but taken as 0.1 eV. The transitions between bands are smeared by 0.1 eV, and their lifetimes, which would smooth peaks and dips, are left out.", "A reflectance is a flat surface's at normal incidence, and the colour is that of its mirror reflection in daylight. They and ε are means over polarisations. The film is free-standing and has that mean ε, and the sunlight is AM1.5G. The sphere is far smaller than the wavelength, and a value for a range is a mean over photon energy.", "The lowest plasmon is taken as the first energy at which ε₁ rises through zero with an ε₂ under 2, or under 5 if that zero is sharp. The strongest peak of energy loss can lie far higher. Over 8 eV ε₁ often grazes zero, so the plasmon can be many eV wide, and another zero could have counted. Its energy hasn't been tested against measurement."], "structure": {"cell": {"a": 3.444, "b": 12.448, "c": 7.22}, "sites": [["Hf", "2a", 0, 0, 0], ["Zr", "4d", 0, 0.2042, 0.3879], ["Rh", "4e", 0.5, 0.1654, 0.0915], ["Pd", "2a", 0, 0, 0.5932], ["Al", "2b", 0.5, 0, 0.3314], ["Al", "4e", 0.5, 0.1297, 0.7232]], "relaxed_in": "r²SCAN", "starting_structure": "a calculated one from the Open Quantum Materials Database"}, "values": {"unscreened_plasma_energy_of_free_electrons_eV": 3.5, "least_unscreened_plasma_energy_over_polarisations_eV": 2.04, "polarisation_of_plasmon_and_onset": "along a", "lowest_plasmon_eV": 16.88, "interband_onset_eV": null, "reflectance_percent": {"450 nm": 52, "550 nm": 58, "633 nm": 57, "650 nm": 57}, "permittivity_at_633_nm": {"ε1": 3.7, "ε2": 28}, "interband_ε2": {"0.5 eV": 44, "0.75 eV": 16, "1 eV": 26, "1.25 eV": 32, "1.5 eV": 30, "2 eV": 27, "3 eV": 15, "5 eV": 10}, "colour_CIELAB": {"L*": 81, "a*": -3, "b*": 4, "C*": 5}, "sunlight_absorbed_by_an_opaque_piece_percent": 43, "daylight_through_a_10_nm_film_percent": 16, "width_of_hyperbolic_range_eV": 0.1, "absorption_of_a_small_sphere_in_water_um2_per_um3": {"400 to 700 nm": 13, "700 to 1350 nm": 4.1}, "mean_interband_ε2_from_800_to_2500_nm": 27}, "ground_state": {"method": "r²SCAN", "program": "dft", "energy_above_hull_meV_per_atom": 4, "magnetic_order": "none"}, "notes_on_the_results": {"notes": ["The free electrons' plasma energy is 3.50 eV (5.3 along a, 2.0 along b and 2.1 along c). The plasmon is given for light polarised along a, where the crystal conducts best. That polarisation's ε₁ first rises through zero at 1.06 eV, but with an ε₂ of 17 that is too damped to count as a plasmon. The lowest zero that is sharp, or has little loss, is the plasmon at 16.88 eV.", "Up to 8 eV, the mean ε₂ of the transitions between bands has a local peak of 32 at 1.2 eV. For light polarised along a, the ε₂ of the transitions between bands is already over 1 at 0.3 eV, the lowest energy that is looked at, so no onset is given. A clear window, in which it stays under 1 just above the plasmon, is looked for only where the plasmon lies under 5 eV.", "At 633 nm, depending on the polarisation, it reflects 56% along a, 59% along b and 57% along c, a contrast of 2 points by the unrounded values.", "The absorption of a small sphere of it in water has no strong, clear peak between 0.5 and 5 eV, but rises to 50 μm² per μm³ by 5 eV. The sphere's plasmon needs ε₁ near −3.5 and a small ε₂.", "From 0.76 eV to 0.86 eV the crystal is hyperbolic: ε₁ is negative for one polarisation and positive for another, and in both larger in size than ε₂. The loss matters least at 0.84 eV, where ε is −17 + 14i along a, 28 + 24i along b and 28 + 24i along c. Its lower end is set by the positive ε₁, and just beyond it ε is 20 + 21i along c. Its upper end is set by the negative ε₁, and just beyond it ε is −13 + 15i along a."]}, "run_times": {"this_property": ["r²SCAN single point with independent-particle optics (9 atoms, 396 k-points, 77 empty bands, k·p interpolation between the k-points): 66 min on 4 vCPUs (AMD EPYC)."]}}